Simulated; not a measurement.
{"subject": "A step of wet etching: the Si–Ge bond of SiH₃–GeH₃, attacked in water by H₂SO₅, as an oxidant, with 3 further water molecules", "context": "The cluster is a free molecule that stands for one site of SiGe, with no lattice to hold it. The etchant is met in sulfuric acid with H₂O₂. Clusters and etchants are crossed systematically, so this needn't be a workable etch, and one step's rate isn't a film's etch rate.", "cluster_smiles": "[SiH3:1][GeH3:2]", "etchant_smiles": "[OH:3][O:4]S(O)(=O)=O", "numbered_atoms": "1 is the centre, 2 leaves it, and 3 or an atom like it attacks, and parts from 4. Protons on N, O, S and halogens are free to move, so the names are of the starting forms.", "total_charge": 0, "method": {"search": "A learned potential (OrbMol-v2), with a correction for the solvent that we fitted to DFT, searched at random for the complexes, intermediates and saddles, with protons passing directly or by way of the other molecules. It kept only paths on which the named etchant breaks the named bond, though a water may bind the centre too, and which leave the cluster's other bonds whole. So an attack by another of the molecules, on another bond or on a capping group may be faster. Most of that search ran on a quicker network that we taught to copy the potential, which then refined the lowest. A further search sought only a 1,2-shift, in which the oxidant's O binds one end of the bond, and the other end moves on to it as the oxidant splits. All structures are closed shells, so no path by way of radicals, or of the solid's own electrons and holes, was searched.", "structures_and_vibrations": "B3LYP-D4 in PySCF, in a C-PCM continuum of water with SMD's radii (but at least 2 Å for metals), then converged the lowest candidates, followed each saddle downhill to both its ends by relaxations in short steps, and gave the vibrations, by differences of its forces. Its basis is def2-SVP on H to F, and def2-TZVP on heavier atoms without the main groups' f functions, with diffuse functions on N, chalcogens and halogens. Every structure, vibration and energy here is from DFT or beyond. ", "energies": "Final energies are single points by PySCF, in the def2-TZVPD basis with density fitting, in SMD's continuum of water at 25 °C, with SMD18's radii for Br and I and at least 2 Å for each metal. Elements past Kr have def2's scalar-relativistic core potentials, and there is no other relativity, no spin–orbit coupling and no counterpoise correction. The second continuum is C-PCM, with 1.2 times the van der Waals radii (1.32 Å for H, and at least 2.4 Å for metals) and no surface tensions. The values in a vacuum are on the same structures. There most ions with two or more negative charges don't bind their last electrons, which only the basis holds in. CCSD(T) is a composite estimate of its basis limit in a vacuum, with ωB97M-V's solvation energy added: Hartree–Fock in quadruple zeta, MP2's correlation extrapolated from triple and quadruple zeta (both by PySCF), and Psi4's DLPNO-CCSD(T) less its local MP2 in triple zeta, with its normal cut-offs, but for a tight one on pairs and looser ones on triples. The bases are jun-cc-pV(n+d)Z for H, B to F and Al to Cl, cc-pwCVnZ for the d block, and aug-cc-pwCVnZ less its highest diffuse shell for the heavier p block, with core potentials from Cu on. The d block's outer cores and the heavier p block's d shells are correlated, and other cores are frozen. On 14 small reactions of ours, the local approximation was 0.014 eV (0.6% of their mean size) from canonical CCSD(T) on average, and at most 0.04 eV (3%), and bound every complex a little too weakly.", "charges_and_bond_orders": "Charges, Wiberg's bond orders (both in intrinsic atomic orbitals) and frontier levels are ωB97M-V's in SMD. Atoms are numbered by their lines in that point's own structure, and angles are in degrees.", "free_energies": "A free energy adds to each method's energy the zero-point and thermal terms of a rigid rotor and harmonic oscillator, with Grimme's free-rotor entropy for soft modes, at 1 mol/L. Each state is the lowest arrangement that was found for it, with no symmetry number or entropy of conformers, so values are for one bond. Changes of conformer and of hydrogen bonds, the moves of protons away from an intermediate's centre or within the reactants' and products' complexes, and a metal's uptake of water are all taken to be fast.", "barriers_and_rates": "The barrier is the largest rise in free energy along the path, from the separate reactants, their complex, or any intermediate that is reached before that rise's top. B3LYP-D4, with estimated thermal terms, judges which minima off the path are so reached. But where such a minimum seemed deep enough to raise the barrier, and its way in lay within about 30 kJ/mol of that top, ωB97M-V at 25 °C settles it for all methods. Every method's barrier is along the path that is lowest by ωB97M-V, which needn't be its own lowest. Rates are Eyring's, with no tunnelling or recrossing. The continuum is that of pure water at 25 °C at every temperature, which is a rough stand-in for a hot or concentrated bath, and its own entropy is counted in the energy. Bringing molecules together costs a gas's entropy here, so a barrier from the separate reactants probably grows too fast with temperature, by roughly 15 kJ/mol in 100 K, and these rates give no reliable activation energy."}, "known_errors": "These calculations missed their check against measurements, in every method. On 31 measured rates of molecules in water, ωB97M-V's barriers are 13 kJ/mol (17%) off on average, which is over a hundredfold in rate. It orders 49 of 53 clearly different pairs of molecules' rates rightly, but its differences are about as far off as the measured ones are large. Against 19 etch rates of Si, Ge and their compounds, each taken as one site's barrier, it's 27 kJ/mol (30%) off, and orders only 16 of 21 clear pairs rightly, so it doesn't predict selectivities. Its 22 activation energies are 30 kJ/mol (51%) too low on average. No molecule tested an oxidation, fluoride's attack on Si, or any bond of Si or Ge but Si–O, and nothing tested HfO₂, ZrO₂, a low-k film or any III–V compound but AlN. For bonds of Ge, ωB97M-V rightly makes SiGe slower than Si in TMAH, but with a barrier 40 kJ/mol (46%) too high. That of Ge in H₂O₂ is 57 (83%) too high, which wrongly makes it slower than Si there, though it really etches far faster. In our oxidations by peroxides, ωB97M-V is on average 14 kJ/mol (about 12% of the barrier) above CCSD(T) at 100 highest saddles whose O–O is over 1.7 Å, by up to 49, but on average level with it at 292 shorter ones. So a barrier with a long O–O is probably too high, and its choice between two mechanisms with unlike O–O lengths is unreliable. The products' complex is the lowest oxidised form that was found, which may lie further steps beyond the last saddle. In our own tests, three new searches in place of the one, with an earlier and less thorough way of following them up, moved 102 barriers by 4 kJ/mol (6%) on average, 13 of them by over 10, and by at most 26. Converging and vibrating the structures again in a triple-zeta basis on every atom moved 21 smaller cases' barriers by 1.2 kJ/mol (1.4%) on average, and by at most 4. The forces leave out the grid's response. Adding it, on a finer grid, moved 34 structures' free energies by 0.3 kJ/mol on average (0.4% of a typical barrier), and by at most 3.", "separate_reactants": {"about": "The zero of every level is the cluster alone at 1 mol/L, and the etchant together with its waters at 1 mol/L, each in the continuum. That leaves out the coming together of HSO₅⁻ and H₃O⁺ from a dilute bath, whose free energy is +20 kJ/mol by ωB97M-V at 1 mol/L, from three waters round each.", "cluster": {"centre": "Si1", "centre's_charge": 0.43, "centre's_neighbours": [{"atoms": "Si1–Ge2", "group": "GeH₃, which leaves", "length_ang": 2.39, "bond_order": 1.01, "charge": 0.23}, {"atoms": "Si1–H3", "group": "H", "length_ang": 1.486, "bond_order": 0.96, "charge": -0.13, "angle_from_the_leaving_atom": 110}, {"atoms": "Si1–H4", "group": "H", "length_ang": 1.486, "bond_order": 0.96, "charge": -0.13, "angle_from_the_leaving_atom": 110}, {"atoms": "Si1–H5", "group": "H", "length_ang": 1.486, "bond_order": 0.96, "charge": -0.13, "angle_from_the_leaving_atom": 110}], "highest_filled_eV": -10.049, "lowest_empty_eV": 1.314}, "etchant_with_its_waters": {"molecules": "HSO₅⁻ + H₃O⁺ + 2 H₂O", "highest_filled_eV": -10.793}}, "mechanism": "oxidation in one step", "lowest_path_found": [{"point": "the reactants' complex", "molecules": "HSO₅⁻ + GeSiH₆ + H₃O⁺ + 2 H₂O", "free_energy_at_25_C_kJ_per_mol": {"ωB97M-V": 28.1, "PBE0-D3(BJ)": 27.9, "r²SCAN-D4": 29.2, "LC-ωPBE-D3(BJ)": 26.8, "ωB97M-V in C-PCM": 32.6}, "energy_without_thermal_terms_by_ωB97M-V_kJ_per_mol": -18.2, "centre": "Si1", "centre's_charge": 0.42, "centre's_neighbours": [{"atoms": "Si1–Ge2", "group": "GeH₃, which leaves", "length_ang": 2.393, "bond_order": 1.0, "charge": 0.22}, {"atoms": "Si1–H12", "group": "H", "length_ang": 1.485, "bond_order": 0.96, "charge": -0.14, "angle_from_the_leaving_atom": 111}, {"atoms": "Si1–H13", "group": "H", "length_ang": 1.485, "bond_order": 0.96, "charge": -0.13, "angle_from_the_leaving_atom": 111}, {"atoms": "Si1–H14", "group": "H", "length_ang": 1.488, "bond_order": 0.96, "charge": -0.13, "angle_from_the_leaving_atom": 110}]}, {"point": "saddle 1", "what": "Between the two ends of its descents, Si1–O3 forms, Ge2–O3 forms, Si1–Ge2 breaks, O3–O4 breaks, H21 moves from O9 to O6 and H24 moves from O3 to O11.", "unstable_mode_per_cm": "549i", "that_mode_mostly_changes": ["O3–O4", "Ge2–O3", "Si1–O3"], "free_energy_at_25_C_kJ_per_mol": {"ωB97M-V": 133.7, "PBE0-D3(BJ)": 117.3, "r²SCAN-D4": 90.5, "LC-ωPBE-D3(BJ)": 147.8, "ωB97M-V in C-PCM": 153.5}, "energy_without_thermal_terms_by_ωB97M-V_kJ_per_mol": 90.0, "centre": "Si1", "centre's_charge": 0.64, "centre's_neighbours": [{"atoms": "Si1–Ge2", "group": "GeH₃, which leaves", "length_ang": 2.489, "bond_order": 0.76, "charge": 0.18}, {"atoms": "Si1–O3", "group": "O(O)", "length_ang": 1.879, "bond_order": 0.38, "charge": -0.5, "hydrogen_bonds_accepted": 1, "angle_from_the_leaving_atom": 74}, {"atoms": "Si1–H12", "group": "H", "length_ang": 1.491, "bond_order": 0.92, "charge": -0.18, "angle_from_the_leaving_atom": 123}, {"atoms": "Si1–H13", "group": "H", "length_ang": 1.488, "bond_order": 0.92, "charge": -0.17, "angle_from_the_leaving_atom": 122}, {"atoms": "Si1–H14", "group": "H", "length_ang": 1.535, "bond_order": 0.8, "charge": -0.24, "angle_from_the_leaving_atom": 86}], "other_changing_bonds": [{"atoms": "Ge2–O3", "length_ang": 2.687, "bond_order": 0.14}, {"atoms": "O3–O4", "length_ang": 1.63, "bond_order": 0.77}, {"atoms": "O3–H24", "length_ang": 1.36, "bond_order": 0.29}, {"atoms": "O6–H21", "length_ang": 1.444, "bond_order": 0.23}, {"atoms": "O9–H21", "length_ang": 1.052, "bond_order": 0.59}, {"atoms": "O11–H24", "length_ang": 1.102, "bond_order": 0.54}]}, {"point": "the products' complex", "molecules": "GeH₃SO₄⁻ + SiH₄O + H₃O⁺ + 2 H₂O", "free_energy_at_25_C_kJ_per_mol": {"ωB97M-V": -422.7, "PBE0-D3(BJ)": -406.4, "r²SCAN-D4": -407.6, "LC-ωPBE-D3(BJ)": -422.6, "ωB97M-V in C-PCM": -416.4}, "energy_without_thermal_terms_by_ωB97M-V_kJ_per_mol": -474.2, "centre": "Si1", "centre's_charge": 1.03, "centre's_neighbours": [{"atoms": "Si1–Ge2", "group": "GeH₃(O), which leaves", "length_ang": 5.111, "bond_order": 0, "charge": 0.82}, {"atoms": "Si1–O3", "group": "OH", "length_ang": 1.669, "bond_order": 0.72, "charge": -0.88, "hydrogen_bonds_accepted": 1}, {"atoms": "Si1–H12", "group": "H", "length_ang": 1.48, "bond_order": 0.93, "charge": -0.17}, {"atoms": "Si1–H13", "group": "H", "length_ang": 1.482, "bond_order": 0.91, "charge": -0.18}, {"atoms": "Si1–H14", "group": "H", "length_ang": 1.482, "bond_order": 0.93, "charge": -0.17}]}], "barrier": {"at_25_C_kJ_per_mol": {"ωB97M-V": 133.7, "PBE0-D3(BJ)": 117.3, "r²SCAN-D4": 90.5, "LC-ωPBE-D3(BJ)": 147.8, "ωB97M-V in C-PCM": 153.5}, "range_over_the_methods_kJ_per_mol": 63.0, "that_range_as_percent_of_ωB97M-V's_barrier": 47, "by_ωB97M-V_it_runs": "from the separate reactants to saddle 1", "its_parts_by_ωB97M-V_kJ_per_mol": {"energy_in_a_vacuum": 192.9, "the_continuum": -102.9, "zero_point_energy": -4.6, "thermal_enthalpy": 0.5, "minus_T_times_entropy": 47.8}, "the_same_rise_by_the_structures'_B3LYP-D4_kJ_per_mol": 120.1}, "rates": [{"celsius": 25, "barrier_by_ωB97M-V_kJ_per_mol": 133.7, "log10_of_the_rate_per_second_with_1_mol_per_L_of_etchant_with_its_parts_together": {"ωB97M-V": -10.6, "PBE0-D3(BJ)": -7.8, "r²SCAN-D4": -3.1, "LC-ωPBE-D3(BJ)": -13.1, "ωB97M-V in C-PCM": -14.1}}, {"celsius": 80, "barrier_by_ωB97M-V_kJ_per_mol": 143.2, "log10_of_the_rate_per_second_with_1_mol_per_L_of_etchant_with_its_parts_together": {"ωB97M-V": -8.3, "PBE0-D3(BJ)": -5.9, "r²SCAN-D4": -1.9, "LC-ωPBE-D3(BJ)": -10.4, "ωB97M-V in C-PCM": -11.2}}, {"celsius": 130, "barrier_by_ωB97M-V_kJ_per_mol": 151.9, "log10_of_the_rate_per_second_with_1_mol_per_L_of_etchant_with_its_parts_together": {"ωB97M-V": -6.8, "PBE0-D3(BJ)": -4.6, "r²SCAN-D4": -1.2, "LC-ωPBE-D3(BJ)": -8.6, "ωB97M-V in C-PCM": -9.3}}], "rival_saddles": [{"between_the_same_states_as": "saddle 1", "point": "saddle 2", "what": "Between the two ends of its descents, Si1–O3 forms, Ge2–O3 forms, Si1–Ge2 breaks, O3–O4 breaks and H18 moves from O3 to O4.", "unstable_mode_per_cm": "574i", "that_mode_mostly_changes": ["O3–O4", "Si1–O3", "Ge2–O3"], "free_energy_at_25_C_kJ_per_mol": {"ωB97M-V": 141.8, "PBE0-D3(BJ)": 116.0, "r²SCAN-D4": 85.2, "LC-ωPBE-D3(BJ)": 161.0, "ωB97M-V in C-PCM": 151.4}, "energy_without_thermal_terms_by_ωB97M-V_kJ_per_mol": 93.5, "centre": "Si1", "centre's_charge": 0.56, "centre's_neighbours": [{"atoms": "Si1–Ge2", "group": "GeH₃, which leaves", "length_ang": 2.514, "bond_order": 0.75, "charge": 0.28}, {"atoms": "Si1–O3", "group": "OH(O)", "length_ang": 2.118, "bond_order": 0.27, "charge": -0.41, "hydrogen_bonds_accepted": 0, "angle_from_the_leaving_atom": 70}, {"atoms": "Si1–H12", "group": "H", "length_ang": 1.479, "bond_order": 0.95, "charge": -0.14, "angle_from_the_leaving_atom": 120}, {"atoms": "Si1–H13", "group": "H", "length_ang": 1.476, "bond_order": 0.95, "charge": -0.14, "angle_from_the_leaving_atom": 119}, {"atoms": "Si1–H14", "group": "H", "length_ang": 1.508, "bond_order": 0.86, "charge": -0.18, "angle_from_the_leaving_atom": 88}], "other_changing_bonds": [{"atoms": "Ge2–O3", "length_ang": 2.681, "bond_order": 0.15}, {"atoms": "O3–O4", "length_ang": 1.714, "bond_order": 0.68}]}], "net_reaction": {"about": "That bond's reaction with the neutral reagent, between separate molecules in the continuum with no explicit water, each at 1 mol/L but for water, which is pure. The path's own products may differ from these, as by taking up water. Against eight measured equilibria, ωB97M-V's net reactions are 28 kJ/mol (109%) too favourable for the four in which HF replaces a borate's OH, and 6 (47%) off on average for the rest.", "smiles": "O=S(=O)(O)OO + [SiH3][GeH3] >> O=S(=O)(O)O + [SiH3][O][GeH3]", "free_energy_at_25_C_kJ_per_mol": {"ωB97M-V": -449.5, "PBE0-D3(BJ)": -427.8, "r²SCAN-D4": -431.1, "LC-ωPBE-D3(BJ)": -446.1, "CCSD(T)": -453.9, "ωB97M-V in C-PCM": -445.6}, "energy_without_thermal_terms_by_ωB97M-V_kJ_per_mol": -452.8}, "starts_in_the_search": 15476, "doubts": ["Some of these results are doubtful; see the notes after them."], "series": ["Si–GeH₃, with H or GeH₃ on the centre, in which what changes is the number of GeH₃ groups on the centre", "Si–GeH₃, with H or OH on the centre, in which what changes is the number of OH groups on the centre", "Si–GeH₃, with H or F on the centre, in which what changes is the number of F groups on the centre", "MH₃–M′H₃, in which what changes is the elements M and M′", "SiH₃–GeH₃ with each etchant"], "structures_ang": {"the separate cluster": ["Si -0.064 -1.006 -0.659", "Ge 0.063 0.990 0.649", "H -1.444 -1.201 -1.174", "H 0.865 -0.924 -1.816", "H 0.305 -2.189 0.162", "H -0.323 2.220 -0.197", "H 1.495 1.201 1.182", "H -0.896 0.911 1.854"], "the reactants' complex": ["Si -1.286 -0.570 -2.228", "Ge -0.598 -2.754 -1.535", "O -1.829 0.828 1.409", "O -0.923 -0.232 1.056", "S -0.019 -0.701 2.369", "O 0.639 0.518 2.846", "O 0.868 -1.632 1.696", "O -0.931 -1.274 3.330", "O 2.474 -0.262 -0.304", "O -0.475 2.773 0.014", "O 1.793 1.875 0.901", "H -0.286 0.458 -1.844", "H -2.598 -0.211 -1.632", "H -1.428 -0.538 -3.709", "H -1.230 -3.148 -0.187", "H 0.936 -2.829 -1.397", "H -1.029 -3.801 -2.584", "H -1.404 1.599 0.945", "H 2.108 1.079 0.314", "H 2.092 -0.362 -1.191", "H 1.993 -0.908 0.255", "H -0.625 2.663 -0.940", "H -0.656 3.709 0.202", "H 1.447 1.438 1.740", "H 0.967 2.282 0.471"], "saddle 1": ["Si 1.756 -1.621 -1.383", "Ge -0.219 -2.479 -0.134", "O 0.886 -0.098 -0.711", "O 1.524 1.336 -1.148", "S 0.371 2.238 -1.789", "O -0.601 2.502 -0.701", "O 1.104 3.436 -2.155", "O -0.230 1.508 -2.888", "O -2.333 0.949 0.197", "O -1.423 0.519 2.588", "O 1.056 0.398 1.694", "H 3.048 -1.284 -0.721", "H 1.644 -1.124 -2.781", "H 2.053 -3.095 -1.693", "H 0.338 -3.601 0.779", "H -1.185 -1.634 0.723", "H -1.069 -3.166 -1.233", "H -1.719 -0.314 2.995", "H -2.326 0.095 -0.275", "H 0.130 0.466 2.084", "H -1.598 1.566 -0.236", "H -2.037 0.759 1.153", "H -1.623 1.219 3.233", "H 0.976 0.153 0.623", "H 1.475 1.274 1.780"], "the products' complex": ["Si 0.696 -2.936 0.701", "Ge -2.652 0.860 1.412", "O 0.602 -1.337 1.171", "O -0.906 1.737 -1.489", "S -1.451 0.381 -1.376", "O -1.483 0.051 0.181", "O -2.820 0.277 -1.853", "O -0.554 -0.637 -1.923", "O 2.147 -0.179 -2.054", "O 2.299 0.501 0.395", "O 0.859 2.602 0.421", "H 1.531 -3.623 1.710", "H 1.331 -3.056 -0.633", "H -0.666 -3.519 0.660", "H -2.605 2.353 1.085", "H -4.007 0.197 1.160", "H -1.974 0.462 2.721", "H 2.321 0.269 -0.614", "H -0.187 -0.835 0.845", "H 1.172 -0.331 -2.104", "H 2.333 0.533 -2.686", "H 1.727 -0.227 0.798", "H 1.740 1.371 0.467", "H 0.376 2.726 1.254", "H 0.173 2.359 -0.247"], "saddle 2": ["Si -0.590 -0.769 -2.200", "Ge -0.178 1.664 -1.719", "O -1.611 -0.201 -0.433", "O -2.573 -1.107 0.659", "S -1.790 -1.151 2.048", "O -2.681 -1.977 2.844", "O -1.652 0.222 2.525", "O -0.490 -1.783 1.785", "O 1.720 -0.414 1.536", "O 2.994 -0.724 -0.675", "O 0.574 1.802 2.042", "H -1.878 -1.189 -2.795", "H 0.057 -1.786 -1.349", "H 0.333 -0.631 -3.385", "H -0.965 2.490 -0.692", "H 1.313 1.642 -1.338", "H -0.377 2.259 -3.129", "H -2.335 0.429 -0.636", "H 2.759 -1.556 -1.118", "H 0.894 -0.993 1.577", "H 2.179 -0.524 0.626", "H 2.788 -0.029 -1.323", "H 1.373 0.550 1.660", "H 0.434 2.399 1.290", "H -0.299 1.375 2.203"]}, "notes_on_the_results": {"doubts": ["By r²SCAN-D4, saddle 2 is lower than saddle 1, so its own lowest path would cross that one."]}, "run_times": ["search by a learned potential (OrbMol-v2) plus a model of solvation, 3 runs (25 atoms): 319 to 502 s each on 32 vCPUs (AMD EPYC).", "convergence of saddles, with the descents to their ends, by B3LYP-D4 in C-PCM water, in PySCF, 2 runs (25 atoms): 1,314 to 1,371 s each on 8 vCPUs (AMD EPYC).", "relaxation of the lowest candidates by B3LYP-D4 in C-PCM water, in PySCF, 4 runs (17 to 25 atoms): 199 to 1,300 s each on 8 vCPUs (AMD EPYC, Intel Xeon).", "vibrations by B3LYP-D4 in C-PCM water, in PySCF, 6 runs (17 to 25 atoms): 233 to 1,155 s each on 16 vCPUs (AMD EPYC, Intel Xeon).", "def2-TZVPD single points in PySCF, in four functionals in SMD water, and in ωB97M-V also in C-PCM and a vacuum, 10 runs (7 to 25 atoms): 50 to 1,488 s each on 4 vCPUs (AMD EPYC, Intel Xeon).", "search by a learned potential (OrbMol-v2) plus a model of solvation, 4 runs (7 to 9 atoms): 20 to 193 s each on 4 vCPUs (AMD EPYC).", "relaxation of the lowest candidates by B3LYP-D4 in C-PCM water, in PySCF, 4 runs (7 to 9 atoms): 14 to 95 s each on 4 vCPUs (AMD EPYC).", "vibrations by B3LYP-D4 in C-PCM water, in PySCF, 4 runs (7 to 9 atoms): 54 to 151 s each on 4 vCPUs (AMD EPYC).", "search by a learned potential (OrbMol-v2) plus a model of solvation, 3 runs (17 atoms): 197 to 750 s each on 16 vCPUs (AMD EPYC, Intel Xeon)."]}